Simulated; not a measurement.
{"material": "amorphous SiO₂/largely crystalline HfO₂ with an oxide layer of 75% Be and 25% Mg", "family": "dipole layers between amorphous silica and largely crystalline hafnia", "design": {"dopant": "Be", "codopant": "Mg", "share": 25}, "added_cations_1e14_per_cm2": {"Be": 5.44, "Mg": 1.81}, "method": "Learned potentials made this structure. NEP89 quenched the two films, and PET-MAD relaxed them, and then, with every mass set to 25 u, melted the middle of the stack at 5000 K, held it at 3200 K for 4.5 ps, cooled it to 1400 K in 9 ps and then to 100 K, and relaxed it. r²SCAN at 500 eV (PAW, Γ point, dipole correction) then relaxed it for up to 12 steps, towards 0.12 eV/Å. Atoms tagged 0 stayed where the potentials put them, and those tagged 2 moved as one body. The undoped stacks' and crystalline oxides' values were calculated beforehand in the DFT code, with the same PAW files. A threshold shift is the vacuum step of a blank, which is the same stack with a layer of HfO₂, less this stack's.", "check_against_measurements": "This method missed its check: for six elements, differences between mean shifts were 0.32 V off, where 0.25 was allowed and predicting no change gives 0.44. That supports a large change's direction, and not its size. The other quantities are unchecked. No measured shift was compared for Be.", "limits": "There is no silicon channel, gate metal or fixed charge, and the layer was put at the interface by hand. The potentials have no explicit long-range electrostatics. PET-MAD's energies favour large dipoles more than r²SCAN's do, so it probably exaggerates differences between layers. The slab's free faces can set its gap. The melt's height is fixed by an assumed volume for each oxide, which the added thickness mostly repeats.", "note": "This is one small glass. Its step scatters from glass to glass by 0.6 to 1.2 V, depending on the layer, so only the mean of many is a prediction. A state's shares are as the DFT code divides it among the atoms, and another division would give other shares.", "zero_of_the_shifts": "The blank only adds HfO₂ to HfO₂, which should shift nothing, yet its vacuum step lies 0.26 ± 0.05 V from that of the stack with no layer, for an unknown cause. So the zero of these shifts is unsure by about that much, and those from the blank were mostly more negative than the measured ones.", "threshold_shift_of_all_cells_V": {"mean": 0.016, "standard_error": 0.08, "cells": 127, "mean_from_the_stack_with_no_layer": 0.277}, "r2SCAN": {"vacuum_step_hafnia_less_silica_eV": -2.016, "slab_gap_eV": 3.773, "highest_filled_state_shares": {"O": 0.95, "Si": 0.04, "Hf": 0.0, "Be": 0.0, "Mg": 0.01}, "lowest_empty_state_shares": {"O": 0.44, "Si": 0.01, "Hf": 0.5, "Be": 0.02, "Mg": 0.02}, "threshold_shift_V": 0.372, "largest_force_left_eV_per_angstrom": 0.098, "dopants": {"Be": {"effective_coordination_number": 3.19, "oxygen_bond_angstrom": 1.582, "share_of_its_oxygens_on_Si": 0.56, "share_of_its_oxygens_on_Hf": 0.56}, "Mg": {"effective_coordination_number": 4.28, "oxygen_bond_angstrom": 2.001, "share_of_its_oxygens_on_Si": 0.86, "share_of_its_oxygens_on_Hf": 0.29}}, "Si_O_Si_bridges": 40, "oxygens_on_one_Si": 16, "O_O_bonds": 0}, "structure_from_the_learned_potentials": {"cell_angstrom": [10.5, 10.5, 28.0], "elements": "O Si Si O O Si Si O O Si O O Si O O O O O Si O O O O O O O O O Si O O Si O O O Si Si O O O Si O O O Si O O Si O O Si Si Si O Si O O O O Si O O Si Si Si O Si Si O O O O O O Hf O Hf Hf O O O O Hf Hf O Hf O O O O O O Hf Hf O O Hf Hf O O Hf O O Hf Hf O O O O Hf Hf O O Hf O O Hf O O O O O Hf O O Hf O Hf O Hf O O O O Hf O O O Hf O O O O Hf Be Be O O O O O Be O Be Be Mg O Mg O Be", "tags": "0111010000010110100011110101010100000000111101111010001110010101110110011122112221212211122212112211221222211112112111221212121112222212112211211111111111111111", "positions_angstrom": [[0.079, 10.281, 7.812], [6.442, 1.434, 13.892], [7.067, 5.738, 11.002], [0.907, 3.388, 9.935], [1.404, 2.57, 7.608], [6.768, 3.33, 9.267], [5.028, 10.358, 7.176], [2.867, 2.865, 5.498], [10.083, 4.404, 7.831], [9.795, 4.608, 6.22], [2.537, 8.238, 8.58], [8.065, 2.882, 10.082], [1.362, 2.436, 5.986], [8.542, 8.271, 14.918], [4.621, 0.234, 11.283], [9.0, 10.304, 5.653], [8.052, 7.002, 10.806], [5.268, 10.115, 8.755], [1.043, 3.939, 8.408], [8.203, 4.44, 5.869], [8.642, 9.205, 9.37], [5.686, 6.228, 11.693], [9.876, 2.899, 11.967], [0.734, 9.083, 10.164], [4.459, 1.349, 6.872], [10.177, 8.829, 16.73], [0.972, 0.906, 5.596], [4.379, 8.169, 10.501], [0.024, 10.211, 6.174], [0.968, 4.898, 12.535], [4.045, 9.175, 6.643], [5.05, 1.903, 11.398], [6.815, 3.069, 7.652], [0.403, 8.743, 5.653], [2.076, 5.134, 8.013], [9.358, 0.05, 8.864], [3.682, 5.298, 8.235], [0.218, 3.483, 5.459], [10.279, 6.094, 5.77], [7.656, 1.917, 5.533], [4.266, 6.61, 10.989], [0.837, 7.528, 12.713], [7.738, 4.675, 12.133], [3.758, 2.426, 12.195], [0.621, 7.326, 6.393], [3.996, 5.539, 9.798], [6.434, 1.93, 12.289], [5.237, 9.526, 10.277], [6.665, 9.249, 10.945], [2.228, 7.192, 6.182], [1.955, 9.457, 14.522], [4.264, 2.882, 6.344], [7.805, 0.562, 6.398], [8.265, 0.832, 7.943], [0.236, 3.658, 13.264], [5.452, 2.568, 9.969], [6.716, 4.949, 9.628], [6.435, 10.212, 6.394], [4.238, 3.925, 7.601], [1.482, 6.339, 11.89], [4.31, 6.599, 7.481], [1.188, 6.495, 10.285], [3.308, 7.849, 7.191], [0.306, 2.113, 10.753], [1.108, 7.844, 9.284], [9.898, 1.048, 10.01], [7.058, 3.302, 6.081], [8.182, 8.659, 10.821], [3.107, 6.4, 12.075], [5.545, 3.432, 5.464], [0.199, 7.421, 7.978], [0.353, 9.682, 14.144], [2.774, 9.718, 13.111], [9.73, 7.363, 18.893], [4.199, 3.818, 21.015], [0.317, 3.82, 22.489], [5.938, 9.136, 18.399], [3.281, 7.269, 17.005], [5.614, 5.572, 20.532], [3.084, 5.567, 20.727], [2.758, 0.316, 22.537], [6.974, 7.305, 18.03], [6.862, 2.066, 22.115], [0.568, 5.636, 18.314], [8.336, 5.568, 20.727], [6.863, 9.066, 22.115], [7.454, 5.843, 15.598], [1.67, 3.777, 18.648], [4.574, 5.577, 16.872], [8.008, 7.316, 22.539], [5.568, 3.82, 22.487], [5.611, 2.07, 20.53], [3.209, 3.897, 17.345], [1.614, 9.065, 22.117], [2.281, 0.325, 15.375], [9.678, 3.649, 18.703], [1.613, 5.566, 22.118], [4.2, 7.318, 21.016], [2.43, 8.191, 15.413], [9.84, 5.796, 16.833], [1.613, 2.067, 22.115], [0.317, 0.32, 22.488], [2.098, 5.533, 16.861], [9.45, 3.817, 21.015], [9.449, 7.319, 21.015], [0.316, 7.322, 22.491], [0.362, 2.071, 20.532], [9.119, 9.148, 11.996], [9.677, 0.346, 18.829], [8.601, 7.317, 16.705], [5.828, 5.662, 18.434], [3.086, 9.066, 20.727], [5.106, 0.518, 13.992], [7.644, 4.473, 14.308], [8.008, 0.316, 22.538], [4.478, 3.874, 18.92], [9.077, 10.208, 15.514], [6.907, 0.297, 19.056], [2.758, 7.314, 22.54], [3.085, 2.069, 20.726], [6.99, 4.023, 18.42], [8.335, 9.068, 20.727], [3.422, 0.507, 17.112], [2.759, 3.816, 22.541], [1.803, 7.523, 18.338], [9.449, 0.318, 21.014], [4.477, 0.373, 18.88], [5.991, 2.09, 18.489], [7.868, 1.939, 17.568], [4.198, 0.318, 21.014], [5.566, 0.322, 22.488], [0.364, 5.572, 20.533], [8.335, 2.068, 20.725], [5.566, 7.321, 22.491], [0.481, 9.069, 18.47], [0.363, 9.071, 20.531], [10.359, 1.286, 16.238], [1.762, 0.248, 18.27], [6.864, 5.566, 22.117], [5.614, 9.07, 20.532], [4.52, 7.346, 18.846], [7.759, 9.716, 17.056], [8.009, 3.816, 22.54], [0.51, 2.005, 18.19], [2.326, 2.084, 12.599], [8.398, 3.341, 11.446], [1.342, 2.595, 13.866], [6.525, 2.912, 14.65], [4.604, 2.158, 16.977], [4.439, 9.183, 16.958], [9.556, 4.025, 14.283], [1.251, 1.637, 15.444], [7.801, 0.674, 14.332], [8.31, 3.315, 18.091], [8.164, 0.434, 18.126], [9.726, 8.11, 13.462], [1.395, 1.301, 11.615], [0.855, 9.653, 11.937], [2.046, 2.348, 16.67], [4.144, 10.422, 12.964]]}, "structure_after_r2SCAN": {"cell_angstrom": [10.5, 10.5, 28.0], "elements": "O Si Si O O Si Si O O Si O O Si O O O O O Si O O O O O O O O O Si O O Si O O O Si Si O O O Si O O O Si O O Si O O Si Si Si O Si O O O O Si O O Si Si Si O Si Si O O O O O O Hf O Hf Hf O O O O Hf Hf O Hf O O O O O O Hf Hf O O Hf Hf O O Hf O O Hf Hf O O O O Hf Hf O O Hf O O Hf O O O O O Hf O O Hf O Hf O Hf O O O O Hf O O O Hf O O O O Hf Be Be O O O O O Be O Be Be Mg O Mg O Be", "tags": "0111010000010110100011110101010100000000111101111010001110010101110110011122112221212211122212112211221222211112112111221212121112222212112211211111111111111111", "positions_angstrom": [[0.079, 10.281, 7.812], [6.413, 1.715, 13.782], [7.05, 5.81, 10.96], [0.879, 3.427, 9.936], [1.404, 2.57, 7.608], [6.759, 3.402, 9.236], [5.028, 10.358, 7.176], [2.867, 2.865, 5.498], [10.083, 4.404, 7.831], [9.795, 4.608, 6.22], [2.537, 8.238, 8.58], [8.04, 2.959, 10.066], [1.362, 2.436, 5.986], [8.514, 8.63, 14.797], [4.658, 0.339, 11.237], [9.0, 10.304, 5.653], [8.033, 7.071, 10.795], [5.268, 10.115, 8.755], [1.043, 3.939, 8.408], [8.203, 4.44, 5.869], [8.605, 9.213, 9.333], [5.669, 6.264, 11.676], [9.818, 2.985, 11.94], [0.689, 9.166, 10.088], [4.459, 1.349, 6.872], [10.222, 9.239, 16.514], [0.972, 0.906, 5.596], [4.367, 8.224, 10.514], [0.024, 10.211, 6.174], [0.876, 5.058, 12.462], [4.045, 9.175, 6.643], [5.007, 2.022, 11.29], [6.815, 3.069, 7.652], [0.403, 8.743, 5.653], [2.076, 5.134, 8.013], [9.358, 0.05, 8.864], [3.682, 5.298, 8.235], [0.218, 3.483, 5.459], [10.279, 6.094, 5.77], [7.656, 1.917, 5.533], [4.249, 6.656, 10.976], [0.869, 7.696, 12.688], [7.746, 4.778, 12.09], [3.7, 2.514, 12.076], [0.621, 7.326, 6.393], [3.98, 5.57, 9.8], [6.378, 2.153, 12.179], [5.233, 9.574, 10.28], [6.653, 9.309, 10.959], [2.228, 7.192, 6.182], [1.951, 9.796, 14.368], [4.264, 2.882, 6.344], [7.805, 0.562, 6.398], [8.265, 0.832, 7.943], [0.18, 3.81, 13.178], [5.407, 2.661, 9.865], [6.711, 5.029, 9.578], [6.435, 10.212, 6.394], [4.238, 3.925, 7.601], [1.469, 6.477, 11.875], [4.31, 6.599, 7.481], [1.177, 6.586, 10.279], [3.308, 7.849, 7.191], [0.227, 2.174, 10.728], [1.094, 7.899, 9.26], [9.831, 1.079, 10.018], [7.058, 3.302, 6.081], [8.161, 8.719, 10.8], [3.094, 6.46, 12.073], [5.545, 3.432, 5.464], [0.199, 7.421, 7.978], [0.357, 9.972, 13.958], [2.799, 9.985, 12.986], [9.766, 7.827, 18.636], [4.255, 4.313, 20.76], [0.373, 4.316, 22.234], [6.013, 9.637, 18.149], [3.347, 7.709, 16.818], [5.67, 6.068, 20.277], [3.141, 6.063, 20.472], [2.815, 0.812, 22.283], [7.018, 7.783, 17.835], [6.919, 2.562, 21.86], [0.647, 6.088, 18.08], [8.392, 6.063, 20.472], [6.92, 9.562, 21.86], [7.51, 6.11, 15.527], [1.738, 4.218, 18.407], [4.628, 6.032, 16.618], [8.064, 7.811, 22.284], [5.624, 4.316, 22.232], [5.668, 2.566, 20.275], [3.258, 4.342, 17.092], [1.67, 9.56, 21.862], [2.271, 0.666, 15.206], [9.735, 4.134, 18.464], [1.67, 6.062, 21.863], [4.256, 7.813, 20.761], [2.418, 8.549, 15.263], [9.957, 6.232, 16.577], [1.669, 2.562, 21.86], [0.374, 0.816, 22.234], [2.163, 5.993, 16.669], [9.507, 4.313, 20.76], [9.506, 7.814, 20.76], [0.373, 7.817, 22.236], [0.419, 2.567, 20.277], [9.119, 9.242, 11.941], [9.715, 0.824, 18.587], [8.664, 7.703, 16.569], [5.878, 6.13, 18.176], [3.142, 9.562, 20.472], [5.112, 0.759, 13.942], [7.645, 4.716, 14.254], [8.065, 0.812, 22.283], [4.533, 4.354, 18.662], [9.112, 10.584, 15.306], [6.959, 0.809, 18.823], [2.814, 7.81, 22.285], [3.141, 2.565, 20.471], [7.057, 4.508, 18.227], [8.391, 9.564, 20.472], [3.485, 0.967, 16.873], [2.816, 4.312, 22.286], [1.853, 7.993, 18.137], [9.505, 0.814, 20.759], [4.533, 0.863, 18.626], [6.045, 2.586, 18.24], [7.926, 2.442, 17.316], [4.255, 0.814, 20.759], [5.623, 0.817, 22.233], [0.421, 6.067, 20.278], [8.392, 2.564, 20.47], [5.623, 7.816, 22.236], [0.55, 9.546, 18.227], [0.42, 9.566, 20.276], [10.394, 1.67, 16.034], [1.816, 0.716, 18.05], [6.92, 6.062, 21.862], [5.67, 9.566, 20.277], [4.571, 7.81, 18.608], [7.795, 10.21, 16.852], [8.066, 4.312, 22.285], [0.557, 2.46, 17.946], [2.281, 2.182, 12.499], [8.335, 3.413, 11.434], [1.329, 2.781, 13.734], [6.455, 3.195, 14.524], [4.663, 2.622, 16.725], [4.491, 9.645, 16.733], [9.536, 4.189, 14.232], [1.282, 1.983, 15.259], [7.824, 1.027, 14.135], [8.367, 3.808, 17.858], [8.211, 0.946, 17.886], [9.758, 8.276, 13.433], [1.332, 1.372, 11.569], [0.787, 9.817, 11.83], [2.097, 2.771, 16.427], [4.18, 10.638, 12.889]]}, "run_times": ["melt and quench of 2 cells with the learned potential PET-MAD, 64 runs (160 atoms): 1,995 to 9,053 s each on 4 vCPUs (AMD EPYC, Intel Xeon).", "r²SCAN relaxation, 128 runs (160 atoms): 138 to 1,126 s each on 16 vCPUs (AMD EPYC, Intel Xeon).", "HSE06 single point, 4 runs (160 atoms): 583 to 738 s each on 16 vCPUs (Intel Xeon)."]}